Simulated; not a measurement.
{"formula": "Sr2ZnSb2", "space_group": "Ibam", "property": "band gap under pressure", "method": {"name": "r²SCAN+rVV10, from cells of slightly less and more volume with the shape and atoms relaxed, at 0 K", "program": "dft", "known_error": "In our tests of r²SCAN on nine mostly stiff crystals without moments, the gap's dE/d ln V was on average 1.0 eV from the measured one and its dE/dP 7 meV per GPa, though a soft crystal's error per GPa can be many times that."}, "notes": ["The remaining notes are on the crystal's structure and ground state.", "With spin–orbit coupling a gap in r²SCAN+rVV10 is usually too narrow, so it needn't be nearer the real one than the gap without."], "caution": "Some of these results are doubtful; see the notes after them.", "values": {"gap_slope_with_pressure_meV_per_GPa": -38.0, "gap_slope_with_log_volume_eV": 1.57, "least_direct_gap_slope_with_log_volume_eV": 1.28, "hydrostatic_bulk_modulus_GPa": 41.4}, "structure": {"cell": {"a": 6.893, "b": 13.542, "c": 6.742}, "sites": [["Sr", "8j", 0.2038, 0.3632, 0], ["Zn", "4a", 0, 0, 0.25], ["Sb", "8j", 0.2153, 0.1156, 0]], "relaxed_in": "r²SCAN+rVV10", "starting_structure": "a guess, made by putting other elements into another crystal's structure, and relaxing or resizing it with learned potentials"}, "ground_state": {"method": "r²SCAN+rVV10", "program": "dft", "energy_above_hull_meV_per_atom": 0, "band_gap_eV": 0.18, "band_gap_with_spin_orbit_eV": 0.0, "magnetic_order": "none"}, "notes_on_the_results": {"notes": ["With 1% less and more volume (steps of 0.01 in ln V), and the shape and atoms relaxed, the pressure changes by +0.42 and −0.41 GPa, which is a bulk modulus of 41.4 GPa. Each 1% of volume changes a by 0.33%, b by 0.31% and c by 0.36%.", "The r²SCAN+rVV10 gap changes by −16 meV when squeezed and by +16 meV when stretched, so dE/d ln V is 1.57 eV and dE/dP is −38.0 meV per GPa.", "The least direct gap changes by −13 meV when squeezed and by +13 meV when stretched, so its dE/d ln V is 1.28 eV and its dE/dP is −30.8 meV per GPa.", "Spin–orbit coupling closes the gap in r²SCAN+rVV10, so these values, which leave it out, may be far off.", "The remaining notes are on the crystal's structure and ground state.", "In r²SCAN+rVV10, a gap as narrow as this crystal's is often half the real one, or less."]}, "run_times": {"this_property": ["r²SCAN+rVV10 relaxation in a fixed cell, 6 runs (10 atoms, 128 k-points): from 9 s (1 step) to 15 s (4 steps) on 16 vCPUs (AMD EPYC), summing to 79 s.", "r²SCAN+rVV10 single point with band energies, 3 runs (10 atoms, 75 k-points, bands at 90 k-points): 12 to 16 s each on 16 vCPUs (AMD EPYC), summing to 40 s.", "Together these used 32 vCPU-minutes."]}}